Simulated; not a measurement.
{"formula": "CaCd2Sb2", "space_group": "P-3m1", "property": "large polarons", "method": {"name": "r²SCAN+rVV10, by Fröhlich's model and Feynman's solution of it, from the band masses, the Born charges and the vibrations at Γ, with the response to a field in r²SCAN", "program": "dft", "known_error": "In our tests on six simple semiconductors and halides, the electrons' coupling lay within 20% of the value that follows from measurements in five (listed by Devreese, arXiv:cond-mat/0004497) and was half of it in CuCl (whose measured phonon we took from memory), and holes, edges of d or f bands and compounds of Pb, Bi or Po weren't tested."}, "notes": ["Spin–orbit coupling is left out. Where an edge is made of the levels of Sb, other than s levels, it can change that carrier's mass severalfold, and the other values change with the mass.", "Masses are in electron masses, at the polar phonons' energy from each band edge, and α is the Fröhlich coupling. The model leaves out short-range forces, which can trap a carrier whatever its α.", "Here k is in the reciprocal vectors of the cell that is given.", "The remaining notes are on the crystal's structure and ground state.", "Without spin–orbit coupling, a narrow gap in r²SCAN+rVV10 of a compound of Sb, Te, Hg or Tl can be too wide as well as too narrow.", "With spin–orbit coupling a gap in r²SCAN+rVV10 is usually too narrow, so it needn't be nearer the real one than the gap without."], "caution": "Some of these results are doubtful; see the notes after them.", "values": {"electron_frohlich_coupling": 0.296, "electron_polaron_binding_meV": 6.5, "electron_polaron_mass_m_e": 0.14, "hole_frohlich_coupling": 0.363, "hole_polaron_binding_meV": 8.0, "hole_polaron_mass_m_e": 0.27, "mean_longitudinal_polar_phonon_meV": 22}, "structure": {"cell": {"a": 4.656, "c": 7.568}, "sites": [["Ca", "1a", 0, 0, 0], ["Cd", "2d", "1/3", "2/3", 0.3706], ["Sb", "2d", "1/3", "2/3", 0.7633]], "relaxed_in": "r²SCAN+rVV10", "starting_structure": "a measured one from the Crystallography Open Database"}, "ground_state": {"method": "r²SCAN+rVV10", "program": "dft", "energy_above_hull_meV_per_atom": 0, "magnetic_order": "none"}, "notes_on_the_results": {"notes": ["ε∞ is 13.38 and ε₀ is 21.9, and 1/ε∞ − 1/ε₀, as a mean over directions, is 0.0292. The longitudinal polar modes that screen most lie between 17 and 24 meV.", "Electrons, at a point near k = (0, 0, 0.2): the conductivity mass is 0.13, and α uses ⟨√m⟩² = 0.16. Summed over the polar modes, α is 0.30, and with a mean phonon of 22 meV the length √(ħ/2mω) is 33.3 Å. The polaron is bound by 6.5 meV, and its mass is 0.14. With the band's anisotropy, the coupling is taken to add to the polaron's mass as α = 0.36 would in a round band. By direction and band, the masses run from about 0.089 to 0.75 or more, so one mass stands for them only roughly. Another valley at M, 0.09 eV further from the gap, is left out.", "Holes, at Γ: the conductivity mass is 0.25, and α uses ⟨√m⟩² = 0.24, over 2 bands. Summed over the polar modes, α is 0.36, and with a mean phonon of 22 meV the length √(ħ/2mω) is 26.6 Å. The polaron is bound by 8.0 meV, and its mass is 0.27. By direction and band, the masses run from about 0.064 to 0.78 or more, so one mass stands for them only roughly.", "With so narrow a calculated gap, ε∞ and a light band's mass can be far off, and the polarons' values with them."]}, "run_times": {"this_property": ["r²SCAN+rVV10 finite-difference Γ-point phonons with their ground state (5 atoms, 320 k-points): 18 s on 16 vCPUs (AMD EPYC).", "r²SCAN DFPT permittivity and Born charges with their ground state (5 atoms, 320 k-points, further k-points of its own for the field's response): 33 s on 16 vCPUs (AMD EPYC).", "r²SCAN+rVV10 single point with band energies, 5 runs (5 atoms, 196 k-points): from 7 s (bands at 6 k-points) to 11 s (bands at 70 k-points) on 4 vCPUs, summing to 43 s.", "Together these used 16 vCPU-minutes."]}}